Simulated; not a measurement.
{"formula": "Na3LiTh2S6", "space_group": "C2/m", "property": "Bader charges", "method": {"name": "r²SCAN, with Bader's analysis of the density", "program": "our DFT code", "known_error": "In our tests on over 100 crystals, our DFT code's and VASP's mean charges of an element differed by 0.01 e in the median, and by about 0.3 e at most, in perchlorates, where our DFT code's match a calculation with all the electrons."}, "notes": ["A Bader charge is not an oxidation state: in a salt it's usually smaller, and in an alloy it also counts how the atoms share the space.", "Our own script averages the atoms' charges, and gives any maximum of the density on a bond between two like atoms of a non-metal or metalloid to those atoms.", "The values leave out spin–orbit coupling.", "The remaining notes are on the crystal's structure and ground state.", "The gap in r²SCAN is typically 20 to 30% too narrow, by our tests."], "values": {"mean_charges_e": {"Na": 0.87, "Li": 0.92, "Th": 2.37, "S": -1.38}, "mean_basin_volumes_Å3": {"Na": 9.6, "Li": 4.4, "Th": 20.6, "S": 35.2}}, "structure": {"cell": {"a": 7.071, "b": 12.23, "c": 7.009, "beta": 109.6}, "sites": [["Na", "2a", 0, 0, 0], ["Na", "4g", 0, 0.3389, 0], ["Li", "2d", 0, 0.5, 0.5], ["Th", "4h", 0, 0.1672, 0.5], ["S", "4i", 0.2355, 0, 0.7327], ["S", "8j", 0.2485, 0.3292, 0.7322]], "relaxed_in": "r²SCAN", "starting_structure": "a calculated one, made by putting other elements into a structure from the Materials Project or the Crystallography Open Database and relaxing it with the learned potential PET-OMat"}, "ground_state": {"method": "r²SCAN", "program": "our DFT code", "energy_above_hull_meV_per_atom": 14, "magnetic_order": "none"}, "run_times": {"this_property": ["Our DFT code, r²SCAN single point with Bader charges (12 atoms, 135 k-points): 19 s on 4 vCPUs (AMD EPYC)."]}}